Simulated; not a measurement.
{"formula": "BaAlF5", "space_group": "P2_12_12_1", "property": "orbital make-up of the electronic states", "method": {"name": "r²SCAN, with Löwdin's projections of the states", "program": "our DFT code", "known_error": "In our tests on 61 crystals, our DFT code and VASP agreed within 0.05 eV on a centre and 1 point on a share nine times in ten, but another choice of orbitals often changes a share by 10 to 60% of itself, and typically moves a centre by 0.1 eV, or by 0.3 for an early metal's d and 0.7 for a metal's p."}, "notes": ["Our DFT code projects the states on free atoms' orbitals, made orthogonal by Löwdin's method, and our own script averages over energy, so counts and shares are approximate.", "A shell's centre is the mean energy of the middle 80% of its filled states, over all its element's atoms, and its marks are the means around their 10% and 90% points. Its count includes its share of the bonds, so a formally empty shell has one too.", "What a shell has below the lowest energy that is counted, as in the 2s bands of N, O and F, is left out, so its count can be short.", "Energies are from the valence-band top, and states are counted down to −12 eV, or −17 for Ba 5p. A shell may have gaps between its marks, so its centre is a mean and needn't be a level. Weight in a distant band can pull a mark far out, and the centre too.", "The shares of the highest filled and the lowest empty state are means over any states that are degenerate with them. Those within 0.3 eV can differ, since a flatter band nearby can outweigh that state.", "The empty d shell of Ba is projected on for the shares, and not for the counts.", "The d shell of Ba is wide enough to take in part of the neighbours' states, so its weight in the filled states can be too high.", "These states are calculated without spin–orbit coupling, which would split Ba 5p.", "The remaining notes are on the crystal's structure and ground state.", "The gap of a halide in r²SCAN is typically 25 to 35% too narrow, by our tests."], "caution": "Some of these results are doubtful; see the notes after them.", "values": {"filled_shells": {"Ba 5p": {"electrons_per_atom": 5.9, "centre_eV": -8.25, "lower_mark_eV": -8.4, "upper_mark_eV": -6.9}, "Al 3p": {"electrons_per_atom": 0.5, "centre_eV": -3.14, "lower_mark_eV": -5.8, "upper_mark_eV": -1.7}, "F 2p": {"electrons_per_atom": 5.7, "centre_eV": -1.55, "lower_mark_eV": -3.6, "upper_mark_eV": -0.3}}, "shares_within_0.3_eV_of_the_valence_band_top_percent": {"F 2p": 98, "Ba 5d": 1, "the rest": 1}, "shares_within_0.3_eV_of_the_conduction_band_bottom_percent": {"F 2p": 2, "Al 3p": 2, "Ba 5d": 1, "the rest": 95}, "shares_of_the_highest_filled_state_percent": {"F 2p": 99, "Ba 5d": 1}, "shares_of_the_lowest_empty_state_percent": {"Al 3p": 1, "Ba 5d": 1, "F 2p": 1, "the rest": 98}}, "structure": {"cell": {"a": 4.873, "b": 5.625, "c": 13.695}, "sites": [["Ba", "4a", 0.2272, 0.1592, 0.3422], ["Al", "4a", 0.1787, 0.1492, 0.0841], ["F", "4a", 0.0269, 0.8444, 0.4988], ["F", "4a", 0.0495, 0.8999, 0.0197], ["F", "4a", 0.1074, 0.6492, 0.3318], ["F", "4a", 0.15, 0.0484, 0.667], ["F", "4a", 0.2008, 0.5954, 0.6483]], "relaxed_in": "r²SCAN", "starting_structure": "a measured one from the Crystallography Open Database"}, "ground_state": {"method": "r²SCAN", "program": "our DFT code", "energy_above_hull_meV_per_atom": 0, "magnetic_order": "none"}, "notes_on_the_results": {"notes": ["The highest energy at which Ba 5p holds most of the states is −8.03 eV, and the next band begins 2.60 eV above that.", "The rest of the states lies in shells that aren't named, such as most elements' outer s, or in no orbital, as between the atoms. At the conduction-band bottom it is so large that the named shells are a poor description. Most metals' empty p shells aren't projected on, so their neighbours' counts and shares take in part of that weight."]}, "run_times": {"this_property": ["Our DFT code, r²SCAN single point with density of states, 2 runs (28 atoms, 75 k-points, 480-point k-mesh for the density of states): 60 to 81 s each on 16 vCPUs (AMD EPYC).", "Of these, the runs added for the analysis of the shells (methods run: r²SCAN) used 22 vCPU-minutes.", "Of these, the runs added for the analysis of the band edges (methods run: r²SCAN) used 16 vCPU-minutes.", "A calculation may also rest on runs that weren't added for it."]}}